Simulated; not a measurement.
{"defect": "interstitial O", "place": "4.1 Å into the amorphous Al₂O₃ from interface 1, orthorhombic Hf₀.₅Zr₀.₅O₂(100) under amorphous Al₂O₃", "stack": "orthorhombic Hf₀.₅Zr₀.₅O₂(100) on amorphous Al₂O₃", "series": ["interstitial O in a stack of orthorhombic Hf₀.₅Zr₀.₅O₂(100) on amorphous Al₂O₃, by its depth at interface 1, orthorhombic Hf₀.₅Zr₀.₅O₂(100) under amorphous Al₂O₃"], "model": "The clean cell has 285 atoms and is 11.3 × 11.3 Å in the plane. It repeats 13 Å of orthorhombic Hf₀.₅Zr₀.₅O₂ and 11 Å of amorphous Al₂O₃, with no vacuum. The periodic stack has 13 Å of orthorhombic Hf₀.₅Zr₀.₅O₂(100), at its own lattice, and 11 Å of amorphous Al₂O₃, with two abrupt interfaces and no hydrogen. The crystal's longest axis is normal to the interfaces, so it is polarised along them, and not across them. The glass was melted and quenched between the crystal's faces, with springs to keep the crystal whole, on the learned potential NEP89, and then annealed on the learned potential PET-MAD, while a restraint kept the layers from polarising along the normal. This one was chosen from 8 that r²SCAN relaxed, by their energies, gaps, built-in fields and odd coordinations. It was made with Hf, of which Zr then replaced half, in an ordered pattern. r²SCAN aged it by keeping whichever of 322 local disturbances lowered it, and relaxed its atoms and its period. The disorder of so small a cell leaves a built-in field of about 0.3 V/nm in the orthorhombic Hf₀.₅Zr₀.₅O₂, in r²SCAN. It is one model of many possible local structures.", "method": "Plane-wave PAW DFT in our DFT code, with waves that fade out about a cutoff of 510 eV and end at 561, the one k-point (¼, ¼, ¼) and 0.01 eV of Gaussian smearing. The meta-GGA r²SCAN and the screened hybrid HSE06 each relaxed all the atoms, at a fixed lattice. The learned potential PET-MAD, which knows no charge, relaxed 78 starts near this site and proposed 32 forms. Rough neutral single points, and then the relaxed states' orbitals, suggested which charges could be stable with the Fermi level between about 0.2 and 5.9 eV on HSE06's scale below. No charge past ±4 was tried, nor past ±2 in a cell that differs from the clean one only by an O atom or an added H. r²SCAN relaxed the likeliest forms, and some that were built by rule, with the charge +1, 0, −1 or −2. In each charge that it held, it also relaxed any new form among the lowest two that another learned potential found from those forms and 32 or more distortions. That search had two rounds, whose starts and forms are counted together, repeats included. The second had more and other distortions, and handed up to twice as many forms to r²SCAN. HSE06 relaxed the lowest of them and further starts, with the charge +1, 0, −1 or −2. Each charge's lowest state was then solved again, in every functional, with a free spin and a search for lower electronic states. A charge counts only if it stays at the defect. Its periodic images are removed by this study's own solution of Komsa and Pasquarello's model, with a Gaussian charge and a fitted dipole between layers of calculated permittivity, lined up at the far atoms. As a check, HSE06 relaxed each state again in a cell of twice the area, without that search. A layer's band edges are calculated apart, in the same functional on a k-mesh, and lined up by the potential at its inner atoms. They are the bulk material's, and lack a thin layer's confinement, though a monolayer's are those of the lone sheet. A crystal's have r²SCAN's shift from spin–orbit coupling, which nothing else has, and a glass's lie in the tails of its bands. No energy has vibrations or temperature.", "known_errors": "Against 10 measured levels of dangling bonds at Si and SiC under SiO₂, HSE06 was 0.58 eV off on average (28% of the gap). That failed our check, as it did no better between like cases than predicting no change. On Si its +1/0 levels were on average 0.31 eV too low (28%), and its 0/−1 levels 0.13 eV too high (12%). On SiC those of a C adatom over a second-layer C, which may not be the measured centre, were 2.01 eV too high (62%). Against 46 measured levels of main-group defects in bulk crystals, placed in the middle of such stacks' channels, HSE06 gave a value for 43, and was 0.13 eV off on average (7% of the gap). That missed our marks, but beat predicting no change between like cases. Against 24 measured levels of transition metals placed likewise, HSE06 was 0.18 eV off on average (13% of the gap). That passed our check. Against 9 measured levels in insulators, which are less surely assigned, HSE06 gave a value for 7, and was 0.54 eV off on average (8% of the insulator's calculated gap), mostly too low. That missed our marks, but beat predicting no change between like cases. Against 36 measured valence offsets at insulators, HSE06 was 0.73 eV off on average (36% of their size), mostly too low. That missed our marks, but beat predicting no change between like cases. HSE06's isotropic hyperfine couplings were a median of 22% from 9 measured ones. That missed our marks, but beat predicting no change between like cases. A 4×4 k-mesh moved r²SCAN's formation energies of seven defects by up to 0.03 eV (about 1%) in a stack on Si that is 12 Å wide, and a Si vacancy's by 0.18 eV (about 5%) in one of 11 Å. The search for forms had one round unless the method says two, and it can miss a lower one, above all in a glass. After one round, a harder search put some charge over 0.1 eV lower in r²SCAN in 18 of 70 random defects, by 0.55 eV on average (19% of those formation energies) and up to 1.3. After two, a third round did so in 8 of 50 others, by 0.47 eV on average (23% of those formation energies) and up to 1.0. A state with fewer than two unpaired electrons had our DFT code's light search for lower electronic states, and its standard one lowered none of 180 such states. In 139 defects, VASP's r²SCAN levels on the same structures differed by 0.02 eV on average (0.8% of the first layer's HSE06 gap).", "notes": ["In HSE06's charge 0 the added atom has pushed one of the stack's own over 2 Å away. The place given is the added atom's, and the trap may lie several Å from it.", "In charge −1 it lies 2.1 Å into the amorphous Al₂O₃ from interface 1, orthorhombic Hf₀.₅Zr₀.₅O₂(100) under amorphous Al₂O₃.", "In HSE06 the valence band of amorphous Al₂O₃ reaches into the gap of orthorhombic Hf₀.₅Zr₀.₅O₂, to 0.48 eV, so a level or a Fermi level under that lies in that band."], "conventions": "Edges, levels and orbitals count from each functional's own valence edge of orthorhombic Hf₀.₅Zr₀.₅O₂, where that layer comes nearest to the defect. A formation energy has the Fermi level there, and exchanges atoms with O₂ molecules. Atoms keep their numbers in the clean stack. The near atoms' places count from the defect's centre, with z across the layers. Each is at its periodic image nearest that, so a bond may cross the cell's edge. An IAO charge is an atom's charge in our DFT code's intrinsic atomic orbitals. A distortion includes any shift of whole layers against each other, which so small a cell can exaggerate.", "band_edges_eV": {"HSE06": {"orthorhombic Hf₀.₅Zr₀.₅O₂": {"valence": 0.0, "conduction": 5.57}, "amorphous Al₂O₃": {"valence": 0.48, "conduction": 5.92}}, "HISS": {"orthorhombic Hf₀.₅Zr₀.₅O₂": {"valence": 0.0, "conduction": 6.44}, "amorphous Al₂O₃": {"valence": 0.48, "conduction": 6.99}}, "TASK": {"orthorhombic Hf₀.₅Zr₀.₅O₂": {"valence": 0.0, "conduction": 5.2}, "amorphous Al₂O₃": {"valence": 0.58, "conduction": 6.7}}, "r²SCAN": {"orthorhombic Hf₀.₅Zr₀.₅O₂": {"valence": 0.0, "conduction": 4.45}, "amorphous Al₂O₃": {"valence": 0.57, "conduction": 4.94}}, "G₀W₀ from HSE06, in the bulk crystal, on HSE06's scale, with no like correction to the defect's levels": {"known_error": "G₀W₀'s edges aren't shown to be better than the hybrids'. It has no vertex terms or vibrations, its gap of Si is 1.41 eV, or 26% over the 1.12 measured at room temperature, and a start from r²SCAN made seven crystals' gaps 6 to 15% narrower.", "orthorhombic Hf₀.₅Zr₀.₅O₂": {"valence": -0.77, "conduction": 5.62}}}, "lowest held charges as the Fermi level rises through the gap of orthorhombic Hf₀.₅Zr₀.₅O₂": {"HSE06": ["0", "−2"], "HISS": ["0", "−2"], "TASK": ["0", "−2"], "r²SCAN": ["0", "−2"]}, "charge_transition_levels": [{"charges": "0/−1", "eV": {"HSE06": 2.81, "HISS": 3.45, "TASK": 2.27, "r²SCAN": 1.81}, "against orthorhombic Hf₀.₅Zr₀.₅O₂": {"in the gap": ["HSE06", "HISS", "TASK", "r²SCAN"]}, "in_HSE06": {"both_charges_can_be_the_lowest": false, "mass_weighted_distortion_angstrom_root_u": 19.9, "note": "The two charges differ in their bonds, so the distortion and any relaxation energy include that rebonding, which may have a barrier.", "from the edges of orthorhombic Hf₀.₅Zr₀.₅O₂, eV": {"over_valence": 2.81, "under_conduction": 2.75}, "from the edges of amorphous Al₂O₃, eV": {"over_valence": 2.33, "under_conduction": 3.11}, "eV in a cell of twice the area": 2.91}}, {"charges": "0/−2", "eV": {"HSE06": 2.25, "HISS": 2.81, "TASK": 1.47, "r²SCAN": 1.44}, "against orthorhombic Hf₀.₅Zr₀.₅O₂": {"in the gap": ["HSE06", "HISS", "TASK", "r²SCAN"]}, "in_HSE06": {"both_charges_can_be_the_lowest": true, "mass_weighted_distortion_angstrom_root_u": 14.3, "note": "The two charges differ in their bonds, so the distortion and any relaxation energy include that rebonding, which may have a barrier.", "from the edges of orthorhombic Hf₀.₅Zr₀.₅O₂, eV": {"over_valence": 2.25, "under_conduction": 3.31}, "from the edges of amorphous Al₂O₃, eV": {"over_valence": 1.77, "under_conduction": 3.66}, "eV in a cell of twice the area": 2.31}}, {"charges": "−1/−2", "eV": {"HSE06": 1.7, "HISS": 2.18, "TASK": 0.67, "r²SCAN": 1.06}, "against orthorhombic Hf₀.₅Zr₀.₅O₂": {"in the gap": ["HSE06", "HISS", "TASK", "r²SCAN"]}, "in_HSE06": {"both_charges_can_be_the_lowest": false, "mass_weighted_distortion_angstrom_root_u": 15.4, "note": "The two charges differ in their bonds, so the distortion and any relaxation energy include that rebonding, which may have a barrier.", "from the edges of orthorhombic Hf₀.₅Zr₀.₅O₂, eV": {"over_valence": 1.7, "under_conduction": 3.87}, "from the edges of amorphous Al₂O₃, eV": {"over_valence": 1.21, "under_conduction": 4.22}, "at the fixed atoms of charge −1": {"vertical_level_eV": 4.37, "relaxation_energy_eV": 2.67}, "eV in a cell of twice the area": 1.7}}], "U = E(q+1) + E(q−1) − 2E(q), in eV, by q": {"−1": {"HSE06": -1.12, "HISS": -1.27, "TASK": -1.59, "r²SCAN": -0.75}}, "charge_states": [{"charge": "0", "formation_energy_eV": {"HSE06": 0.92, "HISS": 0.93, "r²SCAN": 0.79}, "in_HSE06": {"net_spin_moment_mu_B": 0, "atoms": [{"atom": "O286", "bonds_angstrom": {"Al185": 1.759, "Al187": 1.819, "Al196": 1.86}, "bond_angles_degrees": [103.8, 110.6, 143.3], "iao_charge": -0.89}, {"atom": "Al185", "bonds_angstrom": {"O286": 1.759, "O234": 1.761, "O244": 1.768, "O243": 1.793}, "bond_angles_degrees": [90.4, 105.5, 107.2, 109.6, 117.5, 121.2], "iao_charge": 1.34, "iao_charge_in_the_clean_stack": 1.34}, {"atom": "O241", "bonds_angstrom": {"O262": 1.48, "Al154": 1.888, "Al196": 2.085}, "bond_angles_degrees": [64.3, 92.0, 113.0], "iao_charge": -0.45, "iao_charge_in_the_clean_stack": -0.88}, {"atom": "Al187", "bonds_angstrom": {"O205": 1.758, "O218": 1.787, "O286": 1.819, "O226": 1.86, "O219": 2.157}, "iao_charge": 1.33, "iao_charge_in_the_clean_stack": 1.34}], "new_bonds_angstrom": {"Al153–O255": 2.17, "Al154–O241": 1.89, "Al185–O286": 1.76, "Al187–O286": 1.82, "Al196–O286": 1.86, "O241–O262": 1.48}, "broken_bonds_angstrom": {"Al185–O241": 4.29, "Al187–O241": 2.9}, "largest_move_of_a_host_atom_angstrom": {"within 5 Å": 2.62, "beyond": 0.21}, "included_correction_for_periodic_images_eV": 0.0, "near_atoms_angstrom": {"O286": [0.0, 0.0, 0.0], "Al185": [-0.96, 0.58, 1.36], "Al187": [1.76, 0.37, 0.25], "Al196": [-0.1, -0.49, -1.79], "O219": [1.63, 0.52, -1.9], "O241": [1.2, -2.03, -1.28], "O236": [-1.63, -1.52, -1.66], "O244": [0.05, 1.72, 2.26], "O226": [1.95, 0.06, 2.08], "O205": [1.95, 2.09, 0.54], "O223": [-0.82, 0.99, -2.74], "O243": [-2.15, 1.88, 1.03], "O234": [-1.6, -0.53, 2.56], "O218": [3.3, -0.38, -0.26], "Al171": [-3.05, -1.37, -0.57], "Al175": [1.05, 3.33, -0.28], "O230": [-3.43, -0.23, 0.74], "O262": [0.83, -3.33, -1.88], "Al154": [1.73, -2.28, -3.08]}}, "change of HSE06's formation energy in a cell of twice the area, eV": 0.01, "higher_forms_without_the_electronic_search": {"HSE06": [{"eV_higher": 0.04, "net_spin_moment_mu_B": 0, "new_bonds_angstrom": {"O146–O286": 1.43, "Al170–O286": 1.95, "Al172–O286": 1.98, "Al195–O217": 2.1, "Al197–O286": 1.98}, "broken_bonds_angstrom": {"O146–Al170": 2.62}}], "r²SCAN": [{"eV_higher": 0.04, "net_spin_moment_mu_B": 0, "new_bonds_angstrom": {"O146–O286": 1.46, "Al170–O286": 1.95, "Al172–O286": 1.97, "Al195–O217": 2.09, "Al197–O286": 1.97}, "broken_bonds_angstrom": {"O146–Al170": 2.64}}, {"eV_higher": 0.17, "net_spin_moment_mu_B": 0, "new_bonds_angstrom": {"Al185–O286": 1.82, "O243–O286": 1.48}, "broken_bonds_angstrom": {"Al185–O243": 2.43}}, {"eV_higher": 0.4, "net_spin_moment_mu_B": 0, "new_bonds_angstrom": {"Hf50–O223": 2.63, "Al170–O286": 2.25, "Al172–O274": 2.07, "Al172–O286": 2.03, "Al195–O217": 2.22, "Al197–O286": 1.92, "O217–O286": 1.49}, "broken_bonds_angstrom": {"O149–Al180": 2.6, "Al172–O217": 2.76}}, {"eV_higher": 0.53, "net_spin_moment_mu_B": 0, "new_bonds_angstrom": {"Hf50–O223": 2.5, "O146–Al172": 2.15, "Al172–O286": 1.81, "O228–O286": 1.47}, "broken_bonds_angstrom": {"Al172–O228": 2.63}}, {"eV_higher": 0.67, "net_spin_moment_mu_B": 0, "new_bonds_angstrom": {"Hf50–O223": 2.48, "Al153–O255": 2.2, "Al172–O286": 1.84, "Al196–O286": 1.89, "O223–O286": 1.5}, "broken_bonds_angstrom": {"Al196–O223": 2.77}}, {"eV_higher": 1.19, "net_spin_moment_mu_B": 0, "new_bonds_angstrom": {"Al197–O286": 1.98, "Al201–O286": 1.86, "O243–O286": 1.47}, "broken_bonds_angstrom": {"Al201–O243": 2.69}}]}}, {"charge": "−1", "formation_energy_eV": {"HSE06": 3.73, "HISS": 4.38, "r²SCAN": 2.61}, "in_HSE06": {"net_spin_moment_mu_B": 1, "atoms": [{"atom": "O286", "bonds_angstrom": {"Al170": 1.835, "Al172": 1.851, "Al197": 1.877}, "bond_angles_degrees": [93.9, 111.1, 126.5], "iao_charge": -0.7}, {"atom": "O146", "bonds_angstrom": {"Al175": 1.792, "Al188": 1.798}, "bond_angles_degrees": [154.5], "iao_charge": -0.66, "iao_charge_in_the_clean_stack": -0.9}, {"atom": "Al170", "bonds_angstrom": {"O254": 1.769, "O141": 1.787, "O286": 1.835, "O207": 1.872, "O139": 2.046}, "iao_charge": 1.27, "iao_charge_in_the_clean_stack": 1.27}, {"atom": "O149", "bonds_angstrom": {"Hf49": 2.046, "Al180": 2.069, "Zr42": 2.135}, "bond_angles_degrees": [104.4, 108.8, 130.2], "iao_charge": -0.79, "iao_charge_in_the_clean_stack": -0.81}, {"atom": "Al161", "bonds_angstrom": {"O238": 1.765, "O141": 1.788, "O211": 1.804, "O271": 1.836}, "bond_angles_degrees": [83.9, 102.1, 104.5, 107.4, 109.3, 136.4], "iao_charge": 1.33, "iao_charge_in_the_clean_stack": 1.31}], "new_bonds_angstrom": {"Al170–O286": 1.83, "Al172–O286": 1.85, "Al195–O217": 1.95, "Al197–O286": 1.88}, "broken_bonds_angstrom": {"O146–Al170": 2.58, "O149–Al161": 2.65}, "largest_move_of_a_host_atom_angstrom": {"within 5 Å": 0.82, "beyond": 0.28}, "hirshfeld_spins": {"O146": 0.47, "O286": 0.39}, "hyperfine_couplings_MHz": [{"atom": "O286", "isotope": "O-17", "isotropic": -106.8, "principal_values": [-257.9, -31.7, -31.0]}, {"atom": "O146", "isotope": "O-17", "isotropic": -76.6, "principal_values": [-249.7, 9.2, 10.8]}, {"atom": "O217", "isotope": "O-17", "isotropic": -29.3, "principal_values": [-52.5, -17.8, -17.6]}, {"atom": "Al188", "isotope": "Al-27", "isotropic": -14.9, "principal_values": [-16.2, -15.3, -13.2]}], "localised_orbitals": [{"eV": 3.68, "spin": "down", "filling": 0.0, "share_on_the_near_atoms": 0.93, "largest_shares": {"O146": 0.45, "O286": 0.37}}], "included_correction_for_periodic_images_eV": 0.06, "near_atoms_angstrom": {"O241": [0.04, -0.08, 0.0], "Al185": [-0.91, 0.52, 1.37], "Al187": [1.82, 0.26, 0.26], "Al196": [-0.15, -0.38, -1.83], "O219": [1.66, 0.29, -1.9], "O236": [-1.65, -1.43, -1.66], "O244": [0.08, 1.67, 2.27], "O226": [1.95, -0.04, 2.1], "O205": [2.02, 1.97, 0.64], "O243": [-2.12, 1.81, 1.06], "O223": [-0.74, 1.06, -2.76], "O234": [-1.62, -0.62, 2.52], "Al171": [-3.09, -1.28, -0.61], "O218": [3.38, -0.45, -0.27], "Al175": [1.09, 3.25, -0.06], "O146": [1.19, 2.84, -1.8], "O230": [-3.5, -0.22, 0.74], "Al188": [1.02, 1.76, -3.23], "Al172": [-2.09, 2.24, -2.42], "O286": [-0.76, 3.45, -1.97], "Al197": [-1.38, 4.7, -0.71], "O238": [1.96, 4.66, -0.4], "O139": [0.35, 3.21, -4.38], "O211": [4.05, 3.21, -1.75], "Al170": [-0.02, 4.73, -3.06], "Al161": [2.79, 4.49, -1.95], "O207": [-0.37, -5.49, -1.6], "Al180": [4.45, 2.52, -3.39], "O141": [1.72, 5.06, -3.26], "O271": [3.65, -5.35, -1.41], "O254": [-1.32, 5.12, -4.19], "Hf49": [2.24, 4.19, -5.1], "O149": [4.09, 4.37, -4.26], "Zr42": [5.33, 5.54, -5.54]}}, "change of HSE06's formation energy in a cell of twice the area, eV": 0.1, "higher_forms_without_the_electronic_search": {"HSE06": [{"eV_higher": 0.12, "net_spin_moment_mu_B": 1, "new_bonds_angstrom": {"Hf50–O223": 2.64, "Al172–O286": 1.8, "Al185–O286": 1.84}, "broken_bonds_angstrom": {"Al172–O261": 2.59}}], "r²SCAN": [{"eV_higher": 0.07, "net_spin_moment_mu_B": 1, "new_bonds_angstrom": {"Hf50–O223": 2.6, "Al172–O286": 1.82, "Al185–O286": 1.85, "Al196–O286": 2.26}, "broken_bonds_angstrom": {"Al172–O261": 2.45}}, {"eV_higher": 0.1, "net_spin_moment_mu_B": 1, "new_bonds_angstrom": {"Zr5–O276": 2.54, "Hf50–O223": 2.61, "Al172–O286": 1.84, "Al185–O286": 1.86}, "broken_bonds_angstrom": {"Al168–O276": 2.61, "Al172–O261": 2.31}}, {"eV_higher": 0.19, "net_spin_moment_mu_B": 1, "new_bonds_angstrom": {"Al185–O286": 1.73, "Al187–O286": 1.96, "Al196–O286": 1.85}, "broken_bonds_angstrom": {"Al185–O241": 3.39}}, {"eV_higher": 0.27, "net_spin_moment_mu_B": 1, "new_bonds_angstrom": {"Zr5–O276": 2.46, "Hf50–O223": 2.34, "Al172–O286": 1.79, "Al185–O286": 1.83, "Al196–O286": 1.88}, "broken_bonds_angstrom": {"Al168–O276": 2.72, "Al172–O261": 2.47}}]}}, {"charge": "−2", "formation_energy_eV": {"HSE06": 5.42, "HISS": 6.55, "r²SCAN": 3.67}, "in_HSE06": {"net_spin_moment_mu_B": 0, "atoms": [{"atom": "O286", "bonds_angstrom": {"Al172": 1.763, "Al185": 1.847, "Al196": 1.865}, "bond_angles_degrees": [99.9, 102.7, 151.1], "iao_charge": -0.91}, {"atom": "Al168", "bonds_angstrom": {"O279": 1.763, "O150": 1.771, "O208": 1.78, "O285": 1.785}, "bond_angles_degrees": [88.3, 103.5, 111.9, 113.8, 115.2, 124.5], "iao_charge": 1.32, "iao_charge_in_the_clean_stack": 1.3}, {"atom": "O276", "bonds_angstrom": {"Al164": 1.811, "Al166": 1.912, "Al156": 1.949, "Zr5": 2.427}, "bond_angles_degrees": [92.2, 92.7, 96.6, 96.9, 117.2, 146.5], "iao_charge": -0.88, "iao_charge_in_the_clean_stack": -0.88}, {"atom": "Al172", "bonds_angstrom": {"O286": 1.763, "O228": 1.805, "O223": 1.846, "O217": 1.849}, "bond_angles_degrees": [86.6, 93.9, 96.4, 117.8, 125.8, 131.8], "iao_charge": 1.32, "iao_charge_in_the_clean_stack": 1.34}, {"atom": "O261", "bonds_angstrom": {"Al200": 1.857, "Zr45": 2.03, "Hf47": 2.114}, "bond_angles_degrees": [98.4, 111.5, 123.6], "iao_charge": -0.79, "iao_charge_in_the_clean_stack": -0.83}], "new_bonds_angstrom": {"Zr5–O276": 2.43, "Hf50–O223": 2.33, "Al172–O286": 1.76, "Al185–O286": 1.85, "Al196–O286": 1.86}, "broken_bonds_angstrom": {"Al168–O276": 2.75, "Al172–O261": 2.67}, "largest_move_of_a_host_atom_angstrom": {"within 5 Å": 0.65, "beyond": 0.46}, "included_correction_for_periodic_images_eV": 0.19, "near_atoms_angstrom": {"O241": [0.32, -0.6, 0.16], "Al185": [-0.92, 0.52, 1.07], "Al196": [-0.21, -0.26, -1.63], "O286": [-1.06, 1.1, -0.68], "Al187": [1.85, 0.21, 0.4], "O219": [1.58, 0.54, -1.92], "O244": [0.06, 1.61, 2.14], "O236": [-1.71, -1.43, -1.61], "O205": [1.94, 1.97, 0.53], "O234": [-1.6, -0.61, 2.37], "O226": [2.06, 0.04, 2.2], "O243": [-2.35, 1.73, 1.39], "Al175": [0.98, 3.17, -0.31], "Al172": [-1.96, 1.86, -1.99], "O218": [3.33, -0.47, -0.29], "O223": [-0.83, 0.98, -3.15], "Al171": [-3.17, -1.29, -0.61], "O230": [-3.64, -0.27, 0.74], "O228": [-3.59, 1.28, -1.47], "O217": [-2.4, 3.65, -1.81], "O208": [-3.09, 0.86, 4.26], "O150": [-2.65, 3.66, 2.92], "O285": [-4.66, 1.52, 2.45], "Al168": [-3.68, 2.42, 3.64], "O261": [-2.89, 2.89, -4.27], "Al164": [-0.93, 2.84, 5.22], "Al200": [-3.77, 4.07, -3.14], "Al156": [-2.43, 0.73, 6.06], "Zr45": [-1.42, 3.44, -5.56], "O276": [-2.5, 2.68, 6.11], "Hf47": [-4.57, 2.12, -5.29], "O279": [-4.6, 3.3, 4.85], "Al166": [-3.61, 4.24, 6.21], "Zr5": [-1.42, 2.94, 8.26]}}, "change of HSE06's formation energy in a cell of twice the area, eV": 0.11, "higher_forms_without_the_electronic_search": {"r²SCAN": [{"eV_higher": 0.44, "net_spin_moment_mu_B": 0, "new_bonds_angstrom": {"Hf50–O223": 2.52, "Al171–O286": 2.05, "Al172–O286": 1.85, "Al185–O286": 1.9, "Al196–O286": 1.92}, "broken_bonds_angstrom": {"Al172–O261": 2.61}}, {"eV_higher": 0.49, "net_spin_moment_mu_B": 0, "new_bonds_angstrom": {"O146–Al161": 1.87, "Al170–O286": 1.84, "Al172–O286": 1.83, "Al175–O286": 2.25, "Al195–O217": 1.91, "Al197–O286": 1.83}, "broken_bonds_angstrom": {"O146–Al170": 2.74, "O149–Al161": 2.8}}, {"eV_higher": 0.54, "net_spin_moment_mu_B": 0, "new_bonds_angstrom": {"Zr5–O276": 2.54, "Hf50–O223": 2.59, "O131–Al165": 2.2, "Al154–O241": 1.84, "Al185–O286": 1.72, "Al187–O286": 1.92, "Al196–O286": 1.83}, "broken_bonds_angstrom": {"O149–Al180": 2.64, "Al168–O276": 2.61, "Al185–O241": 3.9, "Al196–O219": 2.68}}, {"eV_higher": 0.8, "net_spin_moment_mu_B": 0, "new_bonds_angstrom": {"Hf50–O223": 2.11, "Al172–O243": 1.82, "Al172–O286": 1.73, "Al185–O286": 1.82, "Al196–O286": 1.85}, "broken_bonds_angstrom": {"Al172–O223": 3.02, "Al172–O261": 3.51, "Al185–O243": 2.77}}]}}], "to_add_to_HSE06's_formation_energies_eV": {"with O from amorphous Al₂O₃ that is in equilibrium with the element Al": 5.0}, "charges_tried_and_not_held": {"HSE06": {"+1": "the charge or a change of bonds went elsewhere in the stack"}, "r²SCAN": {"+1": "a hole lay in the stack's own filled states, wholly or in part"}}, "agreement_of_the_functionals": {"formation_energies_of_one_sign": "3 of 3"}, "run_times": ["r²SCAN relaxation in our DFT code (285 atoms): 179 s on 16 vCPUs (AMD EPYC).", "search of the defect's forms with the learned potential PET-MAD, 2 runs (286 atoms): 301 to 371 s each on 16 vCPUs (Intel Xeon).", "r²SCAN single point with a search for lower states in our DFT code (285 atoms): 318 s on 16 vCPUs (AMD EPYC).", "r²SCAN rough single points on the proposed forms in our DFT code, 7 runs (286 atoms): 225 to 298 s each on 16 vCPUs (AMD EPYC 9755, Intel Xeon 6975P-C).", "r²SCAN relaxation in our DFT code, 27 runs (285 to 286 atoms): 13 to 33 s each on one H100.", "relaxations with a learned potential, and not DFT, 6 runs (286 atoms): 11 to 31 s each on one shared H100.", "r²SCAN single point with a search for lower states in our DFT code, 4 runs (286 atoms): 17 to 24 s each on one H100.", "HSE06 relaxation in our DFT code (285 atoms): 685 s on 16 vCPUs (AMD EPYC).", "HSE06 single point with a search for lower states in our DFT code (285 atoms): 51 s on one H200.", "HSE06 relaxation in our DFT code, 11 runs (286 to 571 atoms): 19 to 130 s each on one H100.", "HSE06 single point with a search for lower states in our DFT code, 4 runs (286 atoms): 52 to 73 s each on one H100.", "HISS single point with a search for lower states in our DFT code, 3 runs (286 atoms): 66 to 70 s each on one H100.", "HISS single point with a search for lower states in our DFT code (285 atoms): 72 s on one H200.", "TASK single point with a search for lower states in our DFT code, 3 runs (286 atoms): 17 to 18 s each on one H100.", "TASK single point with a search for lower states in our DFT code (285 atoms): 287 s on 16 vCPUs (AMD EPYC)."]}